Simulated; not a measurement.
{"formula": "Ba2AlPuS5", "space_group": "Cmc2_1", "property": "magnetic ordering temperature, exchange couplings and magnons", "method": {"name": "r²SCAN+rVV10 fit to collinear orders' energies, with a classical Monte Carlo", "program": "The DFT code and UppASD 6.0.2", "known_error": "Our tests had too few crystals with such spins to give its error."}, "notes": ["These values belong to the calculated collinear order, which may well not be the real one, and another order would have others.", "The couplings are from the energies of collinear orders, with the relaxed crystal held. 10 runs were made, in cells of up to 36 atoms. The k-meshes have 24 to 81 points.", "The Curie–Weiss temperature is much rougher than an ordering temperature, and can have the wrong sign where couplings compete.", "With the same couplings, quantum spins S would have mean-field and Curie–Weiss temperatures (S + 1)/S times as large as these classical ones.", "The remaining notes are on the crystal's structure and ground state.", "A partly filled 5f shell has several states in r²SCAN, and a calculation can end in one that is up to 0.1 eV per atom above the lowest, with another gap and another ranking of the magnetic orders.", "r²SCAN puts the filled 5f levels of plutonium too high and the empty ones too low, so the real gap may be much wider than r²SCAN's.", "With spin–orbit coupling a gap in r²SCAN+rVV10 is usually too narrow, so it needn't be nearer the real one than the gap without.", "r²SCAN+rVV10 can choose the wrong magnetic order, or give one to a crystal that really has none."], "caution": "Some of these results are doubtful; see the notes after them.", "structure": {"cell": {"a": 4.093, "b": 17.953, "c": 12.956}, "sites": [["Ba", "4a", 0, 0.1158, 0], ["Ba", "4a", 0, 0.1295, 0.3537], ["Al", "4a", 0, 0.4456, 0.2605], ["Pu", "4a", 0, 0.201, 0.656], ["S", "4a", 0, 0.0377, 0.6703], ["S", "4a", 0, 0.2956, 0.0144], ["S", "4a", 0, 0.3222, 0.3061], ["S", "4a", 0, 0.3496, 0.6742], ["S", "4a", 0, 0.496, 0.9094]], "relaxed_in": "r²SCAN+rVV10", "starting_structure": "a calculated one from the Alexandria database"}, "values": {"curie_temperature_K": null}, "ground_state": {"method": "r²SCAN+rVV10", "program": "dft", "energy_above_hull_meV_per_atom": 34, "magnetic_order": "ferromagnetic", "kind_of_order_is_decided_in_this_method": false}, "notes_on_the_results": {"notes": ["The fit is too poor for any of the figures below to be given as a value. Such a misfit comes from couplings of more than two spins, from orbitals that are filled differently in different orders, or from longer couplings than could be fitted.", "They are fitted to E = −Σ J e·e over pairs of unit vectors, so a positive J favours parallel spins. There are 3 couplings, out to 9.2 Å, which take in those of longer bonds. Of the couplings, 2 are too small to tell from none, and taken as none. The fit has no separate term for one bond within that reach, at 8.19 Å, so its coupling is either missing or taken in by others. The model lacks a coupling between spins two steps apart along a row of neighbours, at 8.2 Å, which no order in a merely doubled cell can show. The fit misses the energies by 2.9 meV per spin, where those energies span 8.2 meV per spin. The spins are Pu 5.0 μB, by the orders' net moments. Spin–orbit coupling is left out, and the functional describes the f moments of Pu badly, so what follows may be far from the truth.", "The chief couplings in meV, each with the first atom's number of such neighbours: Pu–Pu −0.15 (4 at 7.02 Å).", "All of one atom's couplings add up to: Pu −0.59 meV.", "Cooled in UppASD, the model ends in a spiral or canted state, 0.59 meV per spin below this order. In that state the Pu–Pu pairs at 7.02 Å that are parallel in this order have a mean cosine of −1.00. The gain is under twice what the fit misses its own energies by, so it doesn't show which state is really lower.", "In a classical Monte Carlo (UppASD) the cooled state orders at 0.95 K, against 2.3 K in mean field. That state isn't the collinear order that was calculated. In one direction its order has next to no stiffness, since its layers or chains are hardly coupled or since couplings cancel, and a lone layer or chain of such spins never quite orders. So the Monte Carlo's figure is only an estimate: the temperature at which the order spreads across the finite sample that was simulated, or across one of its layers. Whether and where the real crystal orders would depend on its anisotropy and on quantum fluctuations, which are left out. The Curie–Weiss temperature is −2.3 K for these classical spins.", "The remaining notes are on the crystal's structure and ground state.", "The ground state's moments on plutonium are the spins alone, without the orbital moments that spin–orbit coupling brings. The real moments on plutonium, and their order, may be quite different, or they may vanish.", "The magnetic order is undecided, since the lowest states are too close to rank with confidence."]}, "run_times": {"this_property": ["r²SCAN+rVV10 single point, 10 runs (spin-polarised): from 89 s (18 atoms, 81 k-points) to 24 min (36 atoms, 24 k-points) on 16 vCPUs (Intel Xeon), summing to 70 min.", "UppASD, classical Heisenberg Monte Carlo temperature scan with the model's ground state (2 spins and 4 couplings per cell, supercells of some thousands of spins): 73 s on 16 vCPUs (Intel Xeon).", "Together these used 19 vCPU-hours."]}}